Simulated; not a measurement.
{"film": "TiN", "face": "TiN(100)", "precursor": "Ti(CH3)2Cp2", "co_reactants": ["(CH3)2NNH2"], "abbreviations": {"CpH": "cyclopentadiene, C5H6", "Cp": "cyclopentadienyl, C5H5"}, "about": "A calculated cycle of thermal atomic layer deposition (ALD), in growth on one face of the film itself, so it says nothing of nucleation on another material. Its values are calculated, and use a measurement only where they say so. The precursor and the process may never have been tried, and volatility wasn't calculated. * marks an adsorbed species, (g) a gas and (s) a solid. Formulas show which atoms are joined, and no multiple bonds.", "caveat": "In rev-vdW-DF2's tests of this slab with Cl, CO and an adatom, a finer k-mesh than the energies' moved an energy of adsorption by up to 0.03 eV (1.4%), a wider cell (where the site was the same) by 0.010 eV (0.5%), and more held layers by 0.12 eV (6.2%), where the percentages are of those energies' mean size. Its low work function can bring the program's warning of density in the vacuum, but 7.5 Å more vacuum moved the energies of NH₃, NH₂ and Br by under 0.001 eV (0.1% of their binding). Vibrations are taken on a rigid slab, so by the reduced mass the stretch of a bond to one of its N, other than H's, can be a quarter or more too low.", "series": ["Thermal ALD on TiN(100) with (CH3)2NNH2, in which the metal's precursor changes", "Thermal ALD on TiN(100) from Ti(CH3)2Cp2, in which the co-reactant changes", "Thermal ALD from Ti(CH3)2Cp2 and (CH3)2NNH2, in which the film or its face changes"], "conditions": "Ti(CH3)2Cp2 at 10 Pa for 2 s, then (CH3)2NNH2 at 100 Pa for 10 s, each followed by 5 s in vacuum.", "method": {"slab": "The slab was cut from the crystal at rev-vdW-DF2's lattice (a = 4.230 Å), and is 6.4 Å thick, with its lowest 50% of atoms held and N and Ti outermost. In rev-vdW-DF2 it had the lowest surface energy of 6 endings with the film's own formula, of 6 low-index faces that aren't polar, each in its smallest cell.", "dft": "Plane-wave PAW DFT in our DFT code. Each adsorbed fragment and each step was calculated alone on a slab about 11 to 14 Å wide. Learned potentials proposed poses and paths, and rev-vdW-DF2 gave the structures and the adsorbates' harmonic vibrations. r²SCAN+rVV10, optB88-vdW and RPBE are single points on those. optB88-vdW is close kin to rev-vdW-DF2, so their agreement shows little. RPBE has no dispersion, and can leave a molecule unbound on those structures, which acts as a false barrier to its landing, so its kinetics means little for bulky precursors.", "network": "The steps were listed by rule: the loss of each ligand, the scissions of small fragments, chosen transfers of H and of ligands, and the ways to volatile products. A step outside that list may be faster. A metal complex or silane that any of our cycles doses is taken only in the pose in which it lands, even where a step makes it on the face. Some have a form that is lower by 0.2 to about 2 eV, so such a step can be far too slow. A larger ligand breaks down only by the one or two routes that a rough search with the learned potential PET-MAD found easiest, and takes H in one order. That choice matters: for one Ru precursor, adding other cycles' carbon fragments cut the growth 7 to 600 times, and the precursor's own deposition thousands of times. On a nitride the metal can also take one NH3, or a fragment of it, which may have fewer H as ligands leave. It keeps that while its other ligands leave in one assumed order. The metal and its N then join a nitride as at a kink, bare or with one adsorbed O, or in the further run with one halogen, and nitrides can grow in every run. No N bridges two adsorbed metal atoms, and the slab's own N can be bonded to, but leaves only by way of the solid. An amine or a hydrazine gives the metal N only by breaking on the face. For crowding, species with only N, H and the metal count as a co-reactant's, whichever reactant brought their N.", "rates": "Harmonic transition-state theory, on the adsorbates' own modes less a saddle's lowest, with those under 50 cm⁻¹ raised to that, and ideal gases with their full entropy. There's no tunnelling, and equivalent paths count once. Diffusion and a molecule's landing in its adsorbed state are assumed to have no barrier. An atom joins or leaves a solid, with no barrier, as a bare adatom. On a flat face a lone one usually lies well above the solid, so the last ligand may leave more easily at a real step or island. A metal atom can also do so with one of the face's O, as at a kink, and in a further run with one halogen. Either can give etching, which may or may not be real. Where DFT's layers of a compound film's own elements, or of Al or Zn, gather into islands, atoms also pass straight between those and the solids, which can speed etching as well as growth, though a step's values are a lone adatom's. Other atoms first have to leave theirs.", "simulation": "Our own mean-field rate equations, with 15 sites a nm² and nothing fitted to measurements, ran from the clean face for up to 100 cycles. Residues can go on building up for thousands, so even a growth that isn't marked as still changing may later fall, or stop. By-products never return, one with a metal, Si or B but no C or H leaves no faster than its vapour pressure in that functional allows (where it isn't also a reactant, and the calculated solids and 100 Pa of O2 can make it up; RPBE's is often many powers of ten above the others', and can give false etching), and the face keeps its structure. In a cycle, residues stay on top and block the face, and a solid that their chemical potentials favour is only noted. The precursor was also run by itself, on the steps that all its cycles on this face share, and once more with its metal's carbides, nitrides, oxides and phosphides free to grow and one atomic layer of the film within reach. Any carbon of its own can also become graphite, with no barrier, in a third such run, and in no other. In those three its own O, and its N except on a nitride, are crowded as its other fragments are. No other solid has a surface of its own, so the model can miss the growth of an oxide that ends a real window. The cycles ended sooner only where they repeated exactly, or were very slow to integrate. Any others are marked as still changing if their deposit varied by over 5% plus 0.005 atoms a nm² in the last 30, unless they swing. A swing's mean can depend on the time steps. The metal and each calculated compound of the film's two elements can grow, with no barrier to nucleation or to mixing, though a bare metal atom reaches a compound only through its pure solid, and one atomic layer of the earlier film can react in each cycle, or in the whole of a reactant's run by itself. Many windows rest on that depth. Bare foreign adatoms that are under 1e-20 a site name no solid, unless the face also holds islands of them, or bare carbon chains.", "crowding": "A fragment's binding weakens as in DFT's layers of it, or of one with the same two or more atoms other than H, and steeply beyond the densest, which a small cell can make too sharp for a large ligand. Any other, and NH3, is raised by the layer's spreading pressure times its van der Waals footprint, and if it's volatile by at most its binding. Any attraction in DFT's layers is left out, unless single atoms gather into islands. A gas with a calculated vapour pressure counts as volatile above 1e-4 Pa, a sharp switch that can itself start or stop the growth. Only this cycle's own layers lend their curves, so another cycle on this face may crowd the same fragment differently. A molecule that may lie on top of the layer takes almost no room, so one that evaporates slowly can pile up past a layer. A metal complex's saddle is raised as its reactants are, and any other by the mean of its two sides. There are no hydrogen bonds between unlike species, so NH3 and H2O are hindered too much. In 5678 of our rev-vdW-DF2 calculations of a fragment or a saddle in a layer of another, made after this rule was chosen, the mean rise was 0.52 eV, and 0.80 eV by this rule, whose mean error was 0.50 eV (77% of the rises' mean size). 40% of those layers were of O, CO, Cl or F, and 75% on pure metals. A full layer can jam, since a step's products need their whole size in it, which can give a false lack of growth. Growth can be very sensitive to those sizes: making one residue 7% smaller cut one cycle's a hundredfold, and giving fragments that differ only in H their own sizes, in place of one, moved some onsets by over 200 K, in several functionals alike. The model also assumes that H crowds only H, that bare metal atoms crowd only each other, that a co-reactant's own O, N, halogen, Si, B, Al or Zn species crowd only each other (but for O beside a halide or oxide precursor), and that all the rest crowd each other. In DFT's layers those groups do crowd each other. The assumption stands in for a real layer's defects and for reactions on top of it, so the groups' amounts can add up to more than a real face holds. One further run has a single group. Where a layer was calculated in two cells, and its lone fragment binds more strongly in the wider one than in the narrower, that gain is left out, as is any smaller repulsion."}, "checks_against_measurements": ["This model missed our pass mark against published processes (70% of each outcome right, and temperatures within 50 K, better than guessing their median and 75% in order). So did an earlier version, whose cases guided its changes. It ran at its own doses, on flat faces, and is fitted to no case, but wasn't built blind to any. Growth counted, self-limited or not, at any temperature that the paper tried, unless one foreign solid stayed favoured. The figures are rev-vdW-DF2's. Its new cases are too few for a pass. Of 6 processes that grew the metal, it grew it in 3, but all of those are just old cases with one more dose. In 6 that grew an oxide or a nitride, it grew no metal, but nothing else either. For 7 precursors, its temperatures of decomposition were a mean 219 K from the published ones (42% of the absolute temperature; +162 K with its sign), or 120 K (23%; +40 K) if their carbon can become graphite, against 85 K for guessing their median. Many of the published ones are only upper bounds, and one is disputed. On the old cases, which are no test of the changes, it grew the metal in 19 of the 24 that did (RPBE in 4, and rev-vdW-DF2 in 2 if every adsorbate crowds every other), and wrongly in 3 of the 11 that didn't. It was off by 78 K (16%; +58 K) in 18 lowest reported temperatures of growth, against 47 K for guessing, and by 267 K (50%; +255 K) in 8 of decomposition, or 126 K (24%; +37 K) with graphite, against 86 K. Temperatures outside 50 to 650 °C count as those ends, and without graphite 9 of the 15 precursors didn't decompose below 650 °C. Most of the processes that grew the metal burn the ligands of Ru, Rh or Ir, and none confirms the model's growth from a chloride, or of a silicide or an aluminide.", "The model also missed our pass mark on published processes for Co, Cu, Ni, Pt, W and four nitrides, with no silicide or aluminide among them. They were listed beforehand, but the model was then changed after runs on closely related cycles, and a few weren't calculated. In rev-vdW-DF2 it grew the metal in 13 of 15 that did (7 if every adsorbate crowds every other, and 4 in RPBE), though two of those were only a Cu precursor's own decomposition. The count stayed at 13 until more of nitrogen's steps were added, which made it 14, but that came after these results had been seen, so the gain is no test. It grew the metal in just 2 of 12 more that had been set aside as poorer tests. It grew a conducting nitride in 2 of 10 that did, and only from 450 °C. Of 28 that gave an oxide, another nitride or nothing, it wrongly grew the conductor in 11 (4 with that crowding), and nothing in 14. With O₂ or O₃ as the only co-reactant, all 12 processes of Co, Cu, Ni and W really gave oxides, but it gave the metal in 7. It was off by a mean 122 K (23% of the absolute temperature; +89 K with its sign) in 11 lowest reported temperatures of growth, most of all on the nitrides, against 79 K for guessing their median. In 11 temperatures of decomposition, many only bounds and none on Cu or Ni, it was off by 264 K (51%; +264 K), or 135 K (26%; +84 K) with graphite, against 66 K. Those figures count as 650 °C the 2 that didn't grow below that, and the 7 that didn't decompose (1 with graphite).", "Against the tabulated enthalpies of 26 whole reactions of 12 precursors (halides, carbonyls and RuO₄), for each molecule of precursor, the mean absolute error was 1.57 eV (47% of the mean size) in rev-vdW-DF2, 1.59 (47%) in r²SCAN+rVV10, 1.94 (57%) in optB88-vdW and 1.76 (52%) in RPBE. Every one was too far uphill in every method, so the methods' spread doesn't show this error. VASP repeated three of them in all but RPBE, and was a further 0.05 to 0.36 eV uphill (2% to 13% of the error). In rev-vdW-DF2, 93 differences between them of over 0.3 eV (5.1 on average) were 15% off, and 95% had the right sign. So rev-vdW-DF2 missed our pass mark (0.5 eV and 15%). For 3 that burn two precursors' ligands, the mean absolute error was 5.53 eV (8.9% of the mean size) in rev-vdW-DF2, 4.46 (7.1%) in r²SCAN+rVV10, 5.67 (9.1%) in optB88-vdW and 4.88 (7.8%) in RPBE. So rev-vdW-DF2 missed our pass mark (the same).", "Against 15 barriers of small molecules on Ru, Rh, Ir and NiAl, derived from measurements (three are those of functionals that match molecular beams, one of them RPBE), the mean absolute error was 0.41 eV (46% of the mean size) in rev-vdW-DF2, 0.50 (55%) in r²SCAN+rVV10, 0.35 (39%) in optB88-vdW and 0.16 (18%) in RPBE. On average rev-vdW-DF2 put the 7 from the gas 0.56 eV (77%) too low, the 5 splittings on the surface 0.29 eV (31%) too low and the 3 recombinations 0.28 eV (22%) too high. In rev-vdW-DF2, 29 differences between them of over 0.2 eV (0.87 on average) were 58% off, and 86% had the right sign. So rev-vdW-DF2 missed our pass mark (0.2 eV and 25%, with differences under 50% off and 85% right in sign). RPBE met it. Trends between faces are barely tested. No measured case had a halogen, a precursor or a large ligand, or was on Mo or a silicide.", "Against 9 binding energies of H, O and small molecules on Ru, Rh and Ir, derived from measurements, the mean absolute error was 0.33 eV (29% of the mean size) in rev-vdW-DF2, 0.49 (43%) in r²SCAN+rVV10, 0.33 (29%) in optB88-vdW and 0.29 (25%) in RPBE. In rev-vdW-DF2, all of them were too strong. RPBE's error is mostly that of NH₃ and two alkanes, which it binds too weakly or not at all. In rev-vdW-DF2, 7 differences between them of over 0.2 eV (0.61 on average) were 25% off, and 100% had the right sign. So rev-vdW-DF2 missed our pass mark (0.2 eV and 25%, with differences under 50% off and 85% right in sign). Trends between faces are barely tested. No measured case had a halogen, a precursor or a large ligand, or was on Mo or a compound."], "this_network": {"fragments": 103, "steps": {"with a saddle": 171, "with an estimated top": 11}, "layers": 14}, "how_steps_are_given": "Each functional's list is the reaction energy and the barrier (electronic, in eV), and log10 of the rate constant per second at 200, 300 and 400 °C. All are for the bare face, and count from reactants that lie apart, so crowding changes them. A rate is the constant times each reactant's coverage, and a landing's is for one site at its dose's pressure. The bonds and the prefactor are rev-vdW-DF2's, and the prefactor goes with the electronic barrier at 300 °C. The lists of fastest steps rank only scissions, chosen transfers and desorption, and not additions or most other reverse steps, which may be faster.", "cycle": {"simulation": "rev-vdW-DF2's at 325 °C", "outcome": "self-limited growth", "its last cycle's balance for each Ti atom, to two figures, without traces but with side reactions, which an endless supply of gas can make huge": "Ti(CH3)2Cp2(g) + 2.4e+06 (CH3)2NNH2(g) → TiN(s) + 2 CpH(g) + 33000 HN(CH3)2(g) + 2.4e+06 CH3NCH2(g) + 0.88 N2H4(g) + 19 NHNH(g) + 130 H2(g) + 11000 N2(g) + 1.2 CH3(g) + 0.79 CH4(g) + 2.4e+06 NH3(g)", "route": "One closed route along that cycle's net flows, for one unit of TiN. Others run beside it, so its net reaction needn't be the balance.", "net": {"reaction": "Ti(CH3)2Cp2(g) + (CH3)2NNH2(g) → TiN(s) + 2 CpH(g) + CH3NCH2(g) + CH3(g) + CH4(g)", "electronic energy, and free energy at 200, 300 and 400 °C with each gas at 1 bar, in eV": {"rev-vdW-DF2": [-0.26, -2.81, -3.27, -3.72], "r²SCAN+rVV10": [-0.2, -2.76, -3.21, -3.66], "optB88-vdW": [-0.34, -2.89, -3.35, -3.8], "RPBE": [-0.78, -3.33, -3.79, -4.24]}, "agreement": "The functionals agree on the sign at 300 °C, where they differ by up to 0.58 eV, or 17% of its mean size."}, "doses": [{"dose": "Ti(CH3)2Cp2", "sum": "Ti(CH3)2Cp2(g) → Ti(cyclo[CCHCHCHCH])(Cp)* + CH3(g) + CH4(g)", "steps": [{"step": "Ti(CH3)2Cp2(g) → Ti(CH3)2Cp2*", "rev-vdW-DF2": [-0.87, 0.0, 3.7, 3.7, 3.7], "r²SCAN+rVV10": [-1.08, 0.0, 3.7, 3.7, 3.7], "optB88-vdW": [-1.05, 0.0, 3.7, 3.7, 3.7], "RPBE": [0.29, 0.29, -4.2, -3.5, -2.9]}, {"step": "Ti(CH3)2Cp2* → Ti(CH3)Cp2* + CH3*", "rev-vdW-DF2": [-0.43, 0.47, 8.4, 9.2, 9.7], "r²SCAN+rVV10": [-0.63, 0.21, 11.1, 11.4, 11.6], "optB88-vdW": [-0.47, 0.4, 9.1, 9.7, 10.2], "RPBE": [0.65, 0.65, 7.2, 8.3, 9.1], "bonds_at_the_saddle": "Ti–C 3.49 Å", "log10_prefactor": 13.3}, {"step": "Ti(CH3)Cp2* → Ti(CH3)(Cp)* + (Cp)*", "rev-vdW-DF2": [-0.07, 0.17, 11.2, 11.6, 11.8], "r²SCAN+rVV10": [-0.16, 0.06, 12.5, 12.6, 12.7], "optB88-vdW": [-0.1, 0.13, 11.7, 11.9, 12.1], "RPBE": [-0.34, 0.02, 12.9, 12.9, 13.0], "bonds_at_the_saddle": "Ti–C 3.02 Å", "log10_prefactor": 13.1}, {"step": "Ti(CH3)(Cp)* → Ti(Cp)* + CH3*", "rev-vdW-DF2": [1.2, 1.25, -0.2, 2.2, 3.8], "r²SCAN+rVV10": [1.05, 1.25, -0.2, 2.2, 3.8], "optB88-vdW": [1.13, 1.19, 0.4, 2.7, 4.3], "RPBE": [0.63, 1.02, 2.3, 4.2, 5.6], "bonds_at_the_saddle": "Ti–C 3.27 Å", "log10_prefactor": 13.2}, {"step": "Ti(Cp)* + (Cp)* → TiCp2*", "note": "Its top is the highest of several saddles.", "rev-vdW-DF2": [-0.36, 0.21, 10.1, 10.4, 10.7], "r²SCAN+rVV10": [-0.19, 0.32, 8.9, 9.5, 9.9], "optB88-vdW": [-0.28, 0.2, 10.2, 10.5, 10.8], "RPBE": [0.03, 0.58, 6.2, 7.2, 8.0], "bonds_at_the_saddle": "Ti–C 3.01 Å", "log10_prefactor": 12.3}, {"step": "TiCp2* → Ti(cyclo[CCHCHCHCH])(Cp)* + H*", "rev-vdW-DF2": [0.33, 0.71, 6.3, 7.5, 8.3], "r²SCAN+rVV10": [0.03, 0.64, 7.1, 8.1, 8.8], "optB88-vdW": [0.23, 0.77, 5.7, 6.9, 7.8], "RPBE": [0.14, 0.68, 6.7, 7.8, 8.5], "bonds_at_the_saddle": "C–H 1.51 Å", "log10_prefactor": 13.7}, {"step": "CH3* + H* → CH4*", "rev-vdW-DF2": [-1.06, 0.39, 7.6, 8.4, 8.9], "r²SCAN+rVV10": [-0.81, 0.62, 5.1, 6.4, 7.2], "optB88-vdW": [-0.94, 0.56, 5.8, 6.9, 7.7], "RPBE": [-1.11, 0.54, 6.0, 7.1, 7.8], "bonds_at_the_saddle": "C–H 1.61 Å", "log10_prefactor": 11.8}, {"step": "CH3* → CH3(g)", "rev-vdW-DF2": [1.82, 1.82, -2.9, 0.2, 2.4], "r²SCAN+rVV10": [1.85, 1.85, -3.3, -0.1, 2.2], "optB88-vdW": [1.88, 1.88, -3.5, -0.2, 2.0], "RPBE": [1.46, 1.46, 0.9, 3.4, 5.2], "log10_prefactor": 16.3}, {"step": "CH4* → CH4(g)", "rev-vdW-DF2": [0.17, 0.17, 11.9, 12.0, 12.1], "r²SCAN+rVV10": [0.23, 0.23, 11.3, 11.5, 11.7], "optB88-vdW": [0.22, 0.22, 11.4, 11.6, 11.7], "RPBE": [-0.11, 0.0, 13.0, 13.1, 13.1], "log10_prefactor": 13.5}]}, {"dose": "(CH3)2NNH2", "sum": "Ti(cyclo[CCHCHCHCH])(Cp)* + (CH3)2NNH2(g) → TiN(s) + 2 CpH(g) + CH3NCH2(g)", "steps": [{"step": "(CH3)2NNH2(g) → (CH3)2NNH2*", "rev-vdW-DF2": [-1.15, 0.0, 5.0, 5.0, 4.9], "r²SCAN+rVV10": [-1.3, 0.0, 5.0, 5.0, 4.9], "optB88-vdW": [-1.26, 0.0, 5.0, 5.0, 4.9], "RPBE": [-0.02, 0.0, -0.4, -0.2, 0.0]}, {"step": "(CH3)2NNH2* → CH3N(CH3)NH* + H*", "rev-vdW-DF2": [0.29, 0.7, 6.5, 7.5, 8.2], "r²SCAN+rVV10": [0.08, 0.67, 6.8, 7.8, 8.5], "optB88-vdW": [0.17, 0.72, 6.2, 7.3, 8.0], "RPBE": [0.23, 0.75, 5.8, 7.0, 7.8], "bonds_at_the_saddle": "N–H 1.47 Å", "log10_prefactor": 13.6}, {"step": "CH3N(CH3)NH* → N(CH3)2* + NH*", "rev-vdW-DF2": [-0.4, 0.96, 4.0, 5.7, 6.9], "r²SCAN+rVV10": [-0.61, 0.93, 4.3, 5.9, 7.1], "optB88-vdW": [-0.56, 0.87, 4.9, 6.4, 7.5], "RPBE": [-0.79, 0.92, 4.4, 6.0, 7.1], "bonds_at_the_saddle": "N–N 1.99 Å", "log10_prefactor": 14.1}, {"step": "N(CH3)2* → CH3NCH2* + H*", "rev-vdW-DF2": [1.05, 1.05, 2.9, 4.5, 5.7], "r²SCAN+rVV10": [1.1, 1.1, 2.2, 3.9, 5.2], "optB88-vdW": [1.01, 1.01, 3.1, 4.7, 5.8], "RPBE": [1.11, 1.14, 1.1, 3.1, 4.4], "bonds_at_the_saddle": "C–H 2.22 Å", "log10_prefactor": 13.7}, {"step": "CH3NCH2* → CH3NCH2(g)", "rev-vdW-DF2": [1.04, 1.04, 6.4, 8.1, 9.3], "r²SCAN+rVV10": [1.16, 1.16, 5.1, 7.0, 8.4], "optB88-vdW": [1.13, 1.13, 5.5, 7.3, 8.7], "RPBE": [0.27, 0.27, 13.0, 13.1, 13.1], "log10_prefactor": 17.3}, {"step": "Ti(cyclo[CCHCHCHCH])(Cp)* + H* → TiCp2*", "rev-vdW-DF2": [-0.33, 0.38, 8.6, 9.3, 9.8], "r²SCAN+rVV10": [-0.03, 0.61, 6.2, 7.3, 8.2], "optB88-vdW": [-0.23, 0.54, 6.9, 7.9, 8.7], "RPBE": [-0.14, 0.54, 6.9, 7.9, 8.7], "bonds_at_the_saddle": "C–H 1.51 Å", "log10_prefactor": 12.7}, {"step": "TiCp2* + NH* → TiCp2(NH)*", "rev-vdW-DF2": [-2.14, 0.34, 10.0, 10.5, 10.9], "r²SCAN+rVV10": [-2.11, 0.38, 9.6, 10.2, 10.7], "optB88-vdW": [-2.11, 0.3, 10.5, 10.9, 11.3], "RPBE": [-1.71, 0.61, 7.2, 8.2, 9.0], "bonds_at_the_saddle": "Ti–N 4.16 Å", "log10_prefactor": 13.6}, {"step": "TiCp2(NH)* + H* → TiCp(NH)* + CpH*", "times": "2", "note": "Its top isn't a converged saddle, but is held where a learned potential's was.", "rev-vdW-DF2": [0.49, 0.71, 4.6, 6.2, 7.3], "r²SCAN+rVV10": [0.61, 0.84, 3.2, 5.0, 6.4], "optB88-vdW": [0.52, 0.72, 4.4, 6.1, 7.3], "RPBE": [0.0, 0.16, 10.5, 11.1, 11.5], "log10_prefactor": 12.5}, {"step": "TiCp(NH)* → TiCpN* + H*", "rev-vdW-DF2": [1.05, 1.05, 2.5, 4.2, 5.5], "r²SCAN+rVV10": [0.9, 1.14, 1.5, 3.4, 4.8], "optB88-vdW": [0.93, 1.07, 2.3, 4.1, 5.4], "RPBE": [0.98, 1.19, 1.0, 3.0, 4.4], "bonds_at_the_saddle": "N–H 1.43 Å", "log10_prefactor": 13.5}, {"step": "TiCpN* → TiN* + (Cp)*", "rev-vdW-DF2": [1.47, 1.58, -3.3, -0.4, 1.6], "r²SCAN+rVV10": [1.69, 1.73, -5.0, -1.8, 0.4], "optB88-vdW": [1.43, 1.55, -3.0, -0.2, 1.8], "RPBE": [1.84, 2.0, -7.8, -4.2, -1.6], "bonds_at_the_saddle": "Ti–C 3.13 Å", "log10_prefactor": 13.4}, {"step": "TiCp(NH)* + (Cp)* → TiCp2(NH)*", "rev-vdW-DF2": [-0.21, 0.1, 11.1, 11.3, 11.4], "r²SCAN+rVV10": [-0.08, 0.19, 10.2, 10.5, 10.7], "optB88-vdW": [-0.18, 0.09, 11.2, 11.3, 11.5], "RPBE": [0.14, 0.28, 9.1, 9.7, 10.0], "bonds_at_the_saddle": "Ti–C 3.15 Å", "log10_prefactor": 12.2}, {"step": "CpH* → CpH(g)", "times": "2", "rev-vdW-DF2": [0.69, 0.69, 9.7, 10.8, 11.5], "r²SCAN+rVV10": [0.83, 0.83, 8.1, 9.5, 10.4], "optB88-vdW": [0.8, 0.8, 8.5, 9.8, 10.7], "RPBE": [-0.31, 0.0, 13.0, 13.1, 13.1], "log10_prefactor": 16.8}, {"step": "TiN* → TiN(s), as at a kink, with no saddle by assumption", "reaction_energy_eV": {"rev-vdW-DF2": -4.02, "r²SCAN+rVV10": -4.18, "optB88-vdW": -3.94, "RPBE": -3.71}}]}]}, "competing_reactions": {"fastest_steps_of_each_reactant_and_ligand": {"Ti(CH3)2Cp2*": [{"step": "Ti(CH3)2Cp2* → Ti(CH3)2Cp2(g)", "rev-vdW-DF2": [0.87, 0.87, 8.6, 10.0, 11.0], "r²SCAN+rVV10": [1.08, 1.08, 6.4, 8.2, 9.5], "optB88-vdW": [1.05, 1.05, 6.7, 8.4, 9.7], "RPBE": [-0.29, 0.0, 13.0, 13.1, 13.1], "log10_prefactor": 17.7}, {"step": "Ti(CH3)2Cp2* → Ti(CH3)Cp2* + CH3*", "values": "as above"}, {"step": "Ti(CH3)2Cp2* + H* → Ti(CH3)Cp2* + CH4*", "rev-vdW-DF2": [-1.48, 0.88, 3.2, 4.9, 6.0], "r²SCAN+rVV10": [-1.44, 0.87, 3.2, 4.9, 6.0], "optB88-vdW": [-1.42, 1.0, 1.9, 3.8, 5.1], "RPBE": [-0.46, 0.91, 2.8, 4.5, 5.7], "bonds_at_the_saddle": "Ti–C 2.75 Å, C–H 1.54 Å", "log10_prefactor": 12.5}], "(CH3)2NNH2*": [{"step": "(CH3)2NNH2* → N(CH3)2* + NH2*", "rev-vdW-DF2": [-1.31, 0.41, 9.6, 10.3, 10.7], "r²SCAN+rVV10": [-1.6, 0.46, 9.1, 9.8, 10.3], "optB88-vdW": [-1.46, 0.35, 10.2, 10.7, 11.1], "RPBE": [-1.65, 0.43, 9.4, 10.1, 10.5], "bonds_at_the_saddle": "N–N 1.82 Å", "log10_prefactor": 13.8}, {"step": "(CH3)2NNH2* → (CH3)2NNH2(g)", "rev-vdW-DF2": [1.15, 1.15, 6.5, 8.4, 9.7], "r²SCAN+rVV10": [1.3, 1.3, 4.9, 7.1, 8.6], "optB88-vdW": [1.26, 1.26, 5.3, 7.4, 8.9], "RPBE": [0.02, 0.02, 13.0, 13.1, 13.1], "log10_prefactor": 18.5}, {"step": "(CH3)2NNH2* → CH3N(CH3)NH* + H*", "values": "as above"}], "CH3*": [{"step": "CH3* → CH3(g)", "values": "as above"}, {"step": "CH3* → CH2* + H*", "rev-vdW-DF2": [1.52, 2.06, -9.0, -5.3, -2.8], "r²SCAN+rVV10": [1.59, 2.33, -11.9, -7.7, -4.8], "optB88-vdW": [1.57, 2.18, -10.3, -6.4, -3.7], "RPBE": [1.81, 2.42, -12.8, -8.5, -5.5], "bonds_at_the_saddle": "C–H 1.82 Å", "log10_prefactor": 12.7}], "(Cp)*": [{"step": "(Cp)* → cyclo[CCHCHCHCH]* + H*", "rev-vdW-DF2": [1.65, 2.11, -9.1, -5.4, -2.8], "r²SCAN+rVV10": [1.47, 2.15, -9.5, -5.7, -3.1], "optB88-vdW": [1.56, 2.19, -9.9, -6.1, -3.4], "RPBE": [1.68, 2.21, -10.1, -6.2, -3.5], "bonds_at_the_saddle": "C–H 1.62 Å", "log10_prefactor": 13.2}, {"step": "(Cp)* → CHCHCHCHCH*", "rev-vdW-DF2": [2.23, 2.43, -12.8, -8.4, -5.3], "r²SCAN+rVV10": [2.11, 2.42, -12.7, -8.3, -5.3], "optB88-vdW": [2.08, 2.4, -12.5, -8.2, -5.1], "RPBE": [2.05, 2.6, -14.6, -9.9, -6.6], "bonds_at_the_saddle": "C–C 2.18 Å", "log10_prefactor": 13.0}]}, "the_precursor_alone": {"about": "One dose and purge of the precursor on the clean face at 400 °C, in rev-vdW-DF2's simulation.", "gases_given_off_less_taken_up_per_nm2": {"CH3(g)": 3.6, "Ti(CH3)2Cp2(g)": -2.4, "CH4(g)": 1.0, "CpH(g)": 0.46, "H2(g)": 0.3}, "left_on_each_nm2": {"Ti(cyclo[CCHCHCHCH])(Cp)*": 2.0, "Ti(CH3)(Cp)*": 0.18, "Ti*": 0.11}, "one_of_its_routes": "Ti(CH3)2Cp2(g) → Ti(cyclo[CCHCHCHCH])(Cp)* + CH3(g) + CH4(g)", "steps": [{"step": "Ti(CH3)2Cp2(g) → Ti(CH3)2Cp2*", "values": "as above"}, {"step": "Ti(CH3)2Cp2* → Ti(CH3)Cp2* + CH3*", "values": "as above"}, {"step": "Ti(CH3)Cp2* → Ti(CH3)(Cp)* + (Cp)*", "values": "as above"}, {"step": "Ti(CH3)(Cp)* → Ti(Cp)* + CH3*", "values": "as above"}, {"step": "Ti(Cp)* + (Cp)* → TiCp2*", "values": "as above"}, {"step": "TiCp2* → Ti(cyclo[CCHCHCHCH])(Cp)* + H*", "values": "as above"}, {"step": "CH3* + H* → CH4*", "values": "as above"}, {"step": "CH3* → CH3(g)", "values": "as above"}, {"step": "CH4* → CH4(g)", "values": "as above"}]}, "by_thermodynamics": {"about": "Each reactant's most favourable overall reaction by itself or with the film, whatever its rate, among the calculated solids and this network's gases, by rev-vdW-DF2's free energy at 300 °C.", "Ti(CH3)2Cp2": {"reaction": "Ti(CH3)2Cp2(g) → TiC(s) + 7 C(s) + 4 CH4(g)", "electronic energy, and free energy at 200, 300 and 400 °C with each gas at 1 bar, in eV": {"rev-vdW-DF2": [-5.44, -7.22, -7.55, -7.87], "r²SCAN+rVV10": [-5.5, -7.28, -7.62, -7.93], "optB88-vdW": [-5.45, -7.22, -7.56, -7.87], "RPBE": [-4.68, -6.46, -6.79, -7.11]}, "agreement": "The functionals agree on the sign at 300 °C, where they differ by up to 0.83 eV, or 11% of its mean size."}, "(CH3)2NNH2": {"reaction": "(CH3)2NNH2(g) → N2(g) + 2 CH4(g)", "electronic energy, and free energy at 200, 300 and 400 °C with each gas at 1 bar, in eV": {"rev-vdW-DF2": [-1.71, -3.26, -3.54, -3.81], "r²SCAN+rVV10": [-1.76, -3.32, -3.59, -3.87], "optB88-vdW": [-1.83, -3.38, -3.66, -3.94], "RPBE": [-2.3, -3.86, -4.13, -4.41]}, "agreement": "The functionals agree on the sign at 300 °C, where they differ by up to 0.59 eV, or 16% of its mean size."}}, "decomposition_in_the_gas": {"method": "Single points in Gaussian bases in our DFT code, on PBE0-D3(BJ) structures, for the single steps that a search with the learned potential OrbMol-v2 found likeliest. Saddles have transition-state theory's rates, and bonds that break without one a ceiling, from rejoining at every collision. The rates are for 10 Pa of the vapour in 100 Pa of N2, and are forward ones alone, so less is lost where the products rejoin. Surfaces, chains and routes of several steps aren't counted, and can be far faster. Against 5 measured rates of silanes' and aluminium alkyls' eliminations at high pressure, the rates were off by a mean factor of 18.1 in ωB97M-V, 19.8 in PBE0-D3(BJ) and 86.0 in r²SCAN-D4. As free-energy barriers, in ωB97M-V, 8 differences between them of over 0.2 eV (0.68 on average) were 29% off, and 100% had the right sign. So ωB97M-V missed our pass mark (tenfold, with differences under 50% off and 85% right in sign). No transition metal's rate was checked, nor the slowing at low pressure. These rates aren't in the simulation.", "Ti(CH3)2Cp2": {"fastest_at_400_°C": "Ti(CH3)2Cp2 → Ti(CH3)Cp2 + CH3", "log10 of a ceiling on the calculated channels' forward rate per second at 200, 300 and 400 °C": {"ωB97M-V": [1.0, 4.1, 6.0], "PBE0-D3(BJ)": [1.0, 4.1, 6.0], "r²SCAN-D4": [0.5, 3.6, 5.8], "ωB97M(2)": [-0.6, 2.1, 4.5], "CCSD(T)": [-0.4, 2.2, 4.4]}}, "(CH3)2NNH2": {"fastest_at_400_°C": "(CH3)2NNH2 → N(CH3)2 + NH2", "log10 of a ceiling on the calculated channels' forward rate per second at 200, 300 and 400 °C": {"ωB97M-V": [-9.6, -4.9, -1.7], "PBE0-D3(BJ)": [-8.5, -4.0, -1.1], "r²SCAN-D4": [-6.3, -2.5, 0.1], "ωB97M(2)": [-10.2, -5.3, -2.0], "CCSD(T)": [-9.4, -4.7, -1.6]}}}}, "simulated_growth": {"about": "Simulated every 25 °C. Growth is the metal's atoms a nm² in the last cycle, and counts from 0.15. It's unlimited, as in chemical vapour deposition, if it's over 30 or if a dose of the precursor by itself still deposits over a quarter as much after 200 to 1,900 s of it, on the shared steps, which lack any traps or routes that this cycle's add. That deposit may then still be changing, by tenfold or more. What one reactant deposits otherwise is named at about that share, and etching is a net loss of the metal. Such rates assume an endless supply of gas. Self-limited growth needn't be saturated, since the cycle may clear the residues that stop a reactant by itself. A window is where growth is self-limited, the metal's share of the deposit is within 9 at.% of the film's, the precursor doesn't go on depositing with its residues, and no foreign solid is named. One is named only if it's favoured at the end of every dose (in unlimited growth, of the precursor's), among the elements and the incomplete set of compounds, nearly all binary, that were calculated. The face also has to hold over one atom a nm² of each of its foreign elements, even if only in whole ligands, so a solid may be favoured within a window too. Of several, the one that gains most for each of its atoms is named, though another may be more stable. All four functionals put every checked deposition from a halide, a carbonyl or RuO4 too far uphill, by about half of its enthalpy's mean size, so a lack of growth, or etching, may be false even where they agree.", "doubt": "On a nitride the model has only some of the states through which a real cycle may run, and the metal has to lose its halogens and organic ligands before it joins the film. That can decide the outcome, so a lack of growth may be false. The precursor's carbon has no sink in the model's main runs, so any that stays shuts the face, and limits the growth by assumption. A lack of deposition by the precursor alone, or a window's upper end, is therefore no sign that it's stable. In the other limit, if its carbon can also become graphite with no barrier, which may be too easy, the precursor alone still stops up to 650 °C in rev-vdW-DF2. Other residues, or fragments that don't reach bare C, can still shut the face, so that is no sign of stability either.", "rev-vdW-DF2": {"outcomes": {"50 to 225 °C": "no growth of TiN", "250 to 650 °C": "self-limited growth"}, "°C": [100, 150, 200, 250, 300, 350, 400], "Ti in a cycle": [0, 0, 0, 0.17, 0.64, 1.4, 2.3], "N in a cycle": [0, 0, 0, 0.17, 0.64, 1.4, 2.3], "Ti from the precursor alone, with no sink for its carbon": [0, 0, 0, 0, 0, 0, 0], "Ti from the precursor alone, if its residues can form solids, and its carbon graphite, with no barrier": [0, 0, 0, 0, 0, 0, 0], "C left in broken ligands by its first dose": [0, 0, 0.0093, 0.16, 1.5, 6.6, 10], "at_225_°C_where_the_cycles_give_no_growth": {"left_on_each_nm2": {"TiCpN*": 0.82, "TiCp(NH)*": 0.73, "NH*": 0.7, "(Cp)*": 0.08}, "most_limiting_step": "TiCpN* → TiN* + (Cp)*, in the dose and purge of Ti(CH3)2Cp2. Its barrier on the bare face is 1.58 eV. Made ten times faster both ways, it raises the growth a few cycles later from 0.032 to 0.12, the most of 38 tried that pile up no residue. Over the last 20 of 200 more cycles the mean growth is 0.072 with that haste, and 0.032 without."}}, "r²SCAN+rVV10": {"outcomes": {"50 to 275 °C": "no growth of TiN", "300 °C": "self-limited growth", "325 to 500 °C": "self-limited growth, with solid C favoured", "525 to 650 °C": "self-limited growth"}, "°C": [100, 150, 200, 250, 300, 350, 400], "Ti in a cycle": [0, 0, 0, 0.017, 0.38, 1.2, 1.3], "N in a cycle": [0, 0, 0, 0.017, 0.38, 1.2, 1.3], "Ti from the precursor alone, with no sink for its carbon": [0, 0, 0, 0, 0, 0, 0], "Ti from the precursor alone, if its residues can form solids, and its carbon graphite, with no barrier": [0, 0, 0, 0, 0, 0, 0], "C left in broken ligands by its first dose": [0, 0, 0.036, 0.71, 5.5, 12, 12], "at_275_°C_where_the_cycles_give_no_growth": {"left_on_each_nm2": {"TiCpN*": 2.5, "NH*": 1.6, "(Cp)*": 0.18}, "most_limiting_step": "TiCpN* → TiN* + (Cp)*, in the dose and purge of Ti(CH3)2Cp2. Its barrier on the bare face is 1.73 eV. Made ten times faster both ways, it raises the growth a few cycles later from 0.098 to 0.44, the most of 31 tried that pile up no residue. Over the last 20 of 200 more cycles the mean growth is 0.43 with that haste, and 0.098 without."}}, "optB88-vdW": {"outcomes": {"50 to 225 °C": "no growth of TiN", "250 to 650 °C": "self-limited growth"}, "°C": [100, 150, 200, 250, 300, 350, 400], "Ti in a cycle": [0, 0, 0.01, 0.28, 0.74, 1.3, 1.9], "N in a cycle": [0, 0, 0.01, 0.28, 0.74, 1.3, 1.9], "Ti from the precursor alone, with no sink for its carbon": [0, 0, 0, 0, 0, 0, 0], "Ti from the precursor alone, if its residues can form solids, and its carbon graphite, with no barrier": [0, 0, 0, 0, 0, 0, 0], "C left in broken ligands by its first dose": [0, 0, 0.0065, 0.11, 1.1, 6.2, 11], "at_225_°C_where_the_cycles_give_no_growth": {"left_on_each_nm2": {"NH*": 2.1, "TiCpN*": 0.97, "TiCp(NH)*": 0.53}, "most_limiting_step": "TiCpN* → TiN* + (Cp)*, in the dose and purge of Ti(CH3)2Cp2. Its barrier on the bare face is 1.55 eV. Made ten times faster both ways, it raises the growth a few cycles later from 0.075 to 0.15, the most of 40 tried that pile up no residue. Over the last 20 of 200 more cycles the mean growth is 0.15 with that haste, and 0.075 without."}}, "RPBE": {"outcomes": {"50 to 650 °C": "no growth of TiN"}, "°C": [100, 150, 200, 250, 300, 350, 400], "Ti in a cycle": [0, 0, 0, 0, 0, 0, 0], "N in a cycle": [0, 0, 0, 0, 0, 0, 0], "Ti from the precursor alone, with no sink for its carbon": [0, 0, 0, 0, 0, 0, 0], "Ti from the precursor alone, if its residues can form solids, and its carbon graphite, with no barrier": [0, 0, 0, 0, 0, 0, 0], "C left in broken ligands by its first dose": [0, 0, 0, 0, 0, 0, 0], "at_400_°C_where_the_cycles_give_no_growth": {"left_on_each_nm2": {}, "most_limiting_step": "Ti(CH3)2Cp2* → Ti(CH3)Cp2* + CH3*, in the dose and purge of Ti(CH3)2Cp2. Its barrier on the bare face is 0.65 eV. Made ten times faster both ways, it raises the growth a few cycles later from 2.9e-06 to 2.3e-05, the most of 32 tried that pile up no residue. Over the last 20 of 200 more cycles the mean growth is 2.9e-05 with that haste, and 2.9e-06 without."}}, "rev-vdW-DF2, if every adsorbate crowds every other": {"50 to 300 °C": "no growth of TiN", "325 to 650 °C": "self-limited growth"}}, "one_simulated_cycle": {"about": "Cycle 10 of rev-vdW-DF2's simulation at 325 °C, on each nm². Only the largest amounts are given.", "doses": [{"dose": "Ti(CH3)2Cp2", "gases_given_off_less_taken_up": {"CH3(g)": 1.1, "Ti(CH3)2Cp2(g)": -1.0, "CH4(g)": 0.54, "CpH(g)": 0.19, "H2(g)": 0.012}, "left_after_its_purge": {"(Cp)*": 1.0, "Ti(cyclo[CCHCHCHCH])(Cp)*": 0.71, "Ti(CH3)(Cp)*": 0.2, "Ti(CH3)2(Cp)*": 0.13}, "change_in_solids": {"TiN(s)": 0.047}}, {"dose": "(CH3)2NNH2", "gases_given_off_less_taken_up": {"(CH3)2NNH2(g)": -2200000, "NH3(g)": 2200000, "CH3NCH2(g)": 2200000, "HN(CH3)2(g)": 30000, "N2(g)": 10000, "H2(g)": 120, "NHNH(g)": 17}, "left_after_its_purge": {"(Cp)*": 0.83, "TiCp(NH)*": 0.062}, "change_in_solids": {"TiN(s)": 0.87}}]}, "simulated_window_up_to_400_°C": {"rev-vdW-DF2": "250 to 400 °C", "r²SCAN+rVV10": "300 °C", "optB88-vdW": "250 to 400 °C", "RPBE": "none", "agreement": "The functionals disagree on whether there is one.", "rev-vdW-DF2, if every adsorbate crowds every other": "325 to 400 °C", "what the precursor's own deposition leaves of each window if its carbon can also become graphite with no barrier": {"rev-vdW-DF2": "250 to 400 °C", "r²SCAN+rVV10": "300 °C", "optB88-vdW": "250 to 400 °C"}, "caveat": "Within rev-vdW-DF2's window, a long dose of the precursor by itself favours solid TiC. It might go on decomposing on that solid, which the model can't show, so a real window may end far lower.", "solids_within_a_cycle": "At 325 °C rev-vdW-DF2 favours solid C after Ti(CH3)2Cp2, by 0.86 eV an atom. The model keeps such atoms on top, for another dose to remove, so a real film may be less pure, or that solid.", "self-limited growth, without the window's other conditions": {"rev-vdW-DF2": "250 to 400 °C", "r²SCAN+rVV10": "300 to 400 °C", "optB88-vdW": "250 to 400 °C", "RPBE": "none"}}}